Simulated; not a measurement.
{"property": "XPS core-level shifts at a defect", "host": "bixbyite In₂O₃", "formula": "In2O3", "space_group": "Ia-3", "defect": "vanadium (V, which isn't a vacancy) on a site of In", "symbol": "V_In(+2)", "charge": 2, "series": ["Core-level shifts of the host's atoms around a guest on a site of In in bixbyite In₂O₃"], "method": "Every value is calculated by DFT, and not measured, in the plane-wave PAW program VASP 6.6.1. The cell has 160 sites, on a lattice from r²SCAN in our DFT code, with one mean-value k-point, a cutoff of 410 eV and the PAW files In_d, O and V_sv. The start is the lowest state of this charge in an earlier search of many sites, shapes and spins, in r²SCAN and HSE06. Its relaxation is in the meta-GGA r²SCAN, as a closed shell. That state's bonds, charges and core levels are used to choose at most three atoms, within 5.5 Å of the defect. On that structure, r²SCAN, the screened hybrid HSE06 and the GGA PBEsol give each one's binding energy as the difference of two total energies (ΔSCF), without and with a whole core hole. Its electron leaves the cell, the valence electrons relax, and the atoms and the other core electrons are held. The hole has no spin, and there is no spin–orbit coupling. Such an energy holds a constant of the PAW file, so only its shift is given, from a reference in the same supercell. Our own code aligns each cell with the perfect one by its far atoms' core levels, and takes out the potential of a charged defect's images, as Kumagai and Oba's point charges (Phys. Rev. B 89, 195205) in the crystal's calculated static permittivity. Bader charges are from critic2, with the smooth valence density summed in the whole density's basins, so they can differ from all-electron ones. The warm-ups start from neutral atoms' density, which in a charged cell draws a harmless warning from VASP's mixer (BRMIX).", "definitions": "A positive shift is to a higher binding energy. It's that between two peaks of one sample, with one Fermi level, in the limit of few defects. A defect that moves the Fermi level also moves all the peaks together, which isn't counted. A charged defect's own potential is counted, with no screening by free carriers or by a nearby defect of the other sign. The initial-state part is from the Kohn–Sham core level in the ground state, and the screening part is the rest, which is negative where the electrons screen the hole better than at the reference. The final state is the one that an SCF with a closed shell reached, and there are no satellites, widths or intensities. Few atoms lie beside a dilute defect, so a shift doesn't show that its peak could be seen. A small v is a vacancy.", "lab_check": "This method missed its lab check, whose mark was a mean miss of 25%. On 36 shifts of a host's atom with one or two known bonds changed, r²SCAN's mean miss was 0.63 eV, or 56% of the measured shifts' mean size (59% in HSE06 and 52% in PBEsol). Of the 34 that were measured at 0.3 eV or more, it gave 33 the right sign and 1 almost no shift, but it gave the smaller shift of Si–H in silicon the wrong sign. All are lines of O, C, Si, Ge or As, so no metal's line was checked, and none was measured at a lone defect in a bulk crystal. They are of the same bond at a surface, at an interface or in a film, where its strain, screening and charge differ. Our shift was too large in 13 of the 14 where our defect was charged (mostly O–H), and too small in 15 of the 22 where it was neutral. On 6 shifts between two forms of a guest, mostly in heavily doped or implanted samples, r²SCAN's mean miss was 2.55 eV (89%), with every sign right. Most of that miss is from two shifts in SiO₂ between forms of opposite charge, which it made about 2.5 times too large.", "known_error": "In our tests in r²SCAN, a cell about twice as large moved 35 shifts at 16 charged defects by a mean 0.02 eV (1.5% of their mean size) and at most 0.08, and 12 shifts at 6 neutral ones by a mean 0.04 eV (6%) and at most 0.15, at a deep defect in silicon. A cutoff of 600 eV with harder PAW files for the light elements moved 20 shifts by a mean 0.01 eV (0.7%). Like atoms' core levels in the perfect cells differ by up to 0.04 eV, and mostly by under 0.01, so a shift of under 0.1 eV means little. Searching 47 defects again, with three times the random moves, found a state that was over 0.1 eV lower at 5 of their 154 stable charges (3%), all in oxides.", "notes": ["V's own line isn't given, as this defect is the reference for V's other forms in this crystal."], "lines": [{"line": "O 1s", "atom": "O2", "which": "the O whose bonds the defect changes most, or one of several such, which is on or near a site of its own, 1.8 Å from the nearest part of the defect", "neighbours_in_r²SCAN": "1 V at 1.80 Å and 3 In at 2.36 to 2.38 Å", "Bader_charge_in_r²SCAN_e": -1.14, "against": "the line of O in the perfect crystal", "shift_eV": {"r²SCAN": 1.11, "HSE06": 1.18, "PBEsol": 1.0}, "agreement_between_methods": "The three methods agree on the sign. They span 0.18 eV, or 16% of their mean size.", "parts_in_r²SCAN_eV": {"initial_state": 1.5, "screening": -0.39}, "alignment_and_images_included_in_r²SCAN_eV": 0.51, "reference_sites_in_r²SCAN": [{"neighbours": "4 In at 2.13 to 2.23 Å", "Bader_charge_e": -1.29}]}, {"line": "In 3d", "atom": "In18", "which": "of the In at and around the defect, the one with the largest initial-state shift, which is on or near a site of its own, 3.8 Å from the nearest part of the defect", "neighbours_in_r²SCAN": "6 O at 2.10 to 2.33 Å", "Bader_charge_in_r²SCAN_e": 1.93, "against": "the line of In on the same kind of site in the perfect crystal", "shift_eV": {"r²SCAN": 0.77, "HSE06": 0.78, "PBEsol": 0.73}, "shift_from_the_mean_line_of_all_its_sites_eV": {"r²SCAN": 0.78, "HSE06": 0.8, "PBEsol": 0.75}, "agreement_between_methods": "The three methods agree on the sign. They span 0.05 eV, or 7% of their mean size.", "parts_in_r²SCAN_eV": {"initial_state": 0.81, "screening": -0.04}, "alignment_and_images_included_in_r²SCAN_eV": 0.47, "reference_sites_in_r²SCAN": [{"share": 0.25, "neighbours": "6 O at 2.18 Å", "Bader_charge_e": 1.94, "shift_from_the_mean_eV": -0.04}, {"is_this_atom's": true, "share": 0.75, "neighbours": "6 O at 2.13 to 2.23 Å", "Bader_charge_e": 1.93, "shift_from_the_mean_eV": 0.01}]}], "structure_in_r²SCAN": {"shape": "One V lies on a 6-fold site of In, with 6 O at 1.80 to 2.25 Å. The site of In that holds V is of kind 2 of 2, which has 6 O at 2.13 to 2.23 Å in the perfect crystal.", "largest_force_eV_per_Å": 0.03, "nearest_and_most_shifted_atoms": {"columns": "atom, x, y and z (Å from the defect's middle), Bader charge (e), and initial-state shift (eV; In 3d and O 1s) from its own site in the perfect crystal, or for one of the defect's own atoms from its reference", "rows": ["V1 0.000 0.000 0.000 +2.28 –", "O2 1.262 0.860 -0.946 -1.14 +1.50", "O3 1.262 -0.858 0.948 -1.14 +1.50", "O4 -0.648 -1.119 -1.277 -1.14 +1.41", "O5 -0.650 1.120 1.277 -1.14 +1.41", "O6 -1.310 -1.394 1.189 -1.25 +0.66", "O7 -1.310 1.394 -1.190 -1.25 +0.66", "In8 0.169 -2.215 2.559 +1.93 +0.67", "In9 0.169 2.216 -2.559 +1.93 +0.67", "In10 -2.346 -0.054 2.522 +1.93 +0.81", "In11 -2.346 0.054 -2.522 +1.93 +0.81", "In12 -2.337 2.526 0.275 +1.93 +0.71", "In13 -2.337 -2.527 -0.276 +1.93 +0.72", "In14 2.749 0.015 2.555 +1.94 +0.76", "In15 2.750 -0.015 -2.556 +1.94 +0.76", "In16 2.777 2.579 -0.318 +1.93 +0.69", "In17 0.244 2.874 2.521 +1.93 +0.81", "In18 0.245 -2.875 -2.522 +1.93 +0.81"]}, "primitive_cell_Å": ["5.0785 5.0785 5.0785", "5.0785 -5.0785 -5.0785", "-5.0785 5.0785 -5.0785"], "supercell_matrix": [[-1, 1, 0], [-1, -1, -2], [-1, -2, -1]], "nearest_image_Å": 14.4}, "run_times": ["r²SCAN relaxation in VASP, with core levels and a triplet's single point (160 atoms): 1,744 s on 16 vCPUs (AMD EPYC).", "r²SCAN relaxation of the perfect cell in VASP, with core levels and Bader charges (160 atoms): 545 s on 16 vCPUs (AMD EPYC).", "r²SCAN single point in VASP, and its Bader charges in critic2, 2 runs (160 atoms): 762 to 965 s each on 16 vCPUs (AMD EPYC).", "r²SCAN single points without a core hole and with each, in VASP, from a semilocal warm-up, 3 runs (160 atoms): 1,473 to 2,514 s each on 16 vCPUs (AMD EPYC).", "HSE06 single point without a core hole, in VASP, from a semilocal warm-up, 2 runs (160 atoms): 1,614 to 2,394 s each on 16 vCPUs (Intel Xeon).", "HSE06 single point with a core hole, in VASP, from a semilocal warm-up, 5 runs (160 atoms): 1,408 to 2,764 s each on 16 vCPUs (AMD EPYC, Intel Xeon).", "PBEsol single points without a core hole and with each, in VASP, from a semilocal warm-up, 3 runs (160 atoms): 446 to 1,126 s each on 16 vCPUs (AMD EPYC).", "PBEsol single point without a core hole, in VASP, from a semilocal warm-up (160 atoms): 215 s on 16 vCPUs (AMD EPYC)."]}